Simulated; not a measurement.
{"formula": "V2AuAl", "space_group": "I4/mmm", "property": "optical response and colour of a metal", "method": {"name": "r²SCAN", "program": "dft", "known_error": "In our tests on 21 metals, its reflectance near 633 nm missed the measured one by 4 percentage points in the median, but by 19 to 28 in copper, TiN and AuAl₂, and in an earlier test by 38 in VN."}, "notes": ["The spectrum is that of independent particles, without local fields or spin–orbit coupling. The free electrons' damping isn't calculated, but taken as 0.1 eV. The transitions between bands are smeared by 0.1 eV, and their lifetimes, which would smooth peaks and dips, are left out.", "A reflectance is a flat surface's at normal incidence, and the colour is that of its mirror reflection in daylight. They and ε are means over polarisations. The film is free-standing and has that mean ε, and the sunlight is AM1.5G. The sphere is far smaller than the wavelength, and a value for a range is a mean over photon energy.", "r²SCAN puts the filled d bands of Au too high, so any transitions from them begin too low, in a true metal by some tenths of an eV. These are the figures of the magnetic order that is given, and can change much with that order. The plasma energy and colour can be far off if the moments are false.", "The lowest plasmon is taken as the first energy at which ε₁ rises through zero with an ε₂ under 2, or under 5 if that zero is sharp. The strongest peak of energy loss can lie far higher. Over 8 eV ε₁ often grazes zero, so the plasmon can be many eV wide, and another zero could have counted. Its energy hasn't been tested against measurement.", "The remaining notes are on the crystal's structure and ground state.", "r²SCAN can give a metal moments that are too large, or that the real one lacks, and can choose the wrong order.", "r²SCAN's large moments on V made several metals' volumes over 5% too large in our tests."], "structure": {"cell": {"a": 3.728, "c": 8.557}, "sites": [["V", "4d", 0, 0.5, 0.25], ["Au", "2a", 0, 0, 0], ["Al", "2b", 0, 0, 0.5]], "relaxed_in": "r²SCAN", "starting_structure": "a calculated one from the Alexandria database"}, "values": {"unscreened_plasma_energy_of_free_electrons_eV": 4.11, "least_unscreened_plasma_energy_over_polarisations_eV": 3.65, "polarisation_of_plasmon_and_onset": "across c", "lowest_plasmon_eV": 16.19, "interband_onset_eV": null, "reflectance_percent": {"450 nm": 58, "550 nm": 51, "633 nm": 47, "650 nm": 46}, "permittivity_at_633_nm": {"ε1": 14, "ε2": 17}, "interband_ε2": {"0.5 eV": 27, "0.75 eV": 22, "1 eV": 19, "1.25 eV": 20, "1.5 eV": 16, "2 eV": 18, "3 eV": 22, "5 eV": 6.6}, "colour_CIELAB": {"L*": 77, "a*": -1, "b*": -6, "C*": 6}, "sunlight_absorbed_by_an_opaque_piece_percent": 47, "daylight_through_a_10_nm_film_percent": 19, "width_of_hyperbolic_range_eV": 0.0, "absorption_of_a_small_sphere_in_water_um2_per_um3": {"400 to 700 nm": 9.3, "700 to 1350 nm": 5.8}, "mean_interband_ε2_from_800_to_2500_nm": 21}, "ground_state": {"method": "r²SCAN", "program": "dft", "energy_above_hull_meV_per_atom": 0, "magnetic_order": "antiferromagnetic"}, "notes_on_the_results": {"notes": ["The DFT code found the electrons' ground state again for the spectrum, with its own PAW datasets, at the structure that an earlier build had relaxed. The spectrum's ε₁ includes, at each photon energy, the part from the empty bands above those that are summed, and from the atoms' cores where their datasets allow that.", "The free electrons' plasma energy is 4.11 eV (4.3 across c and 3.7 along c). The plasmon is given for light polarised across c, where the crystal conducts best. That polarisation's ε₁ first rises through zero at 0.84 eV, but with an ε₂ of 17 that is too damped to count as a plasmon. The lowest zero that is sharp, or has little loss, is the plasmon at 16.19 eV.", "Up to 8 eV, the mean ε₂ of the transitions between bands has local peaks of 29 at 2.6 eV and 8.5 at 5.7 eV. For light polarised across c, the ε₂ of the transitions between bands is already over 1 at 0.3 eV, the lowest energy that is looked at, so no onset is given. A clear window, in which it stays under 1 just above the plasmon, is looked for only where the plasmon lies under 5 eV.", "At 633 nm, depending on the polarisation, it reflects 48% across c and 45% along c, a contrast of 2 points by the unrounded values.", "Between 0.5 and 5 eV, a small sphere of it in water absorbs with its most prominent peak at 4.72 eV, where its cross-section for each volume is 68 μm² per μm³ and ε is −0.42 + 4.8i for the polarisation that absorbs most. The sphere's plasmon needs ε₁ near −3.5 and a small ε₂.", "From 5.34 eV to 7.55 eV, ε₁ is negative for one polarisation and positive for another, and that is the widest of several such stretches. But to count as hyperbolic it has to be larger in size than ε₂ in both, and no such range is 0.05 eV wide. Within that stretch it comes nearest at 6.48 eV, where ε is −2.4 + 7.6i across c and 2.0 + 5.4i along c.", "ε₁ only grazes zero at the plasmon of 16.19 eV, so a small change in ε₁ would remove that crossing. At energies just above the plasmon it stays under 0.05, and it turns negative again at 16.64 eV. Its widest positive stretch after that is from 16.83 eV to the spectrum's end, at 24.00 eV.", "The remaining notes are on the crystal's structure and ground state.", "The crystal's relaxation began in space group Immm with 4 atoms in the primitive cell, and ended within 0.03 Å of the higher symmetry of space group I4/mmm."]}, "run_times": {"this_property": ["r²SCAN single point with independent-particle optics (4 atoms, 3,888 k-points, 30 empty bands, k·p interpolation between 972 of the k-points, spin-polarised): 35 s on 16 vCPUs (Intel Xeon)."]}}